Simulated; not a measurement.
{"fragment": "CCHCCHCO", "formula": "C5H2O", "face": "Rh(111)", "about": "Part of a network of reactions for the thermal atomic layer deposition of Rh on itself. The slab was cut from the crystal at rev-vdW-DF2's lattice (a = 3.811 Å), and is 6.6 Å thick, with its lowest 50% of atoms held. In rev-vdW-DF2's tests of this slab with Cl, CO and an adatom, a finer k-mesh than the energies' moved an energy of adsorption by up to 0.01 eV (0.6%), a wider cell (where the site was the same) by 0.04 eV (2.1%), and more held layers by 0.06 eV (3.0%), where the percentages are of those energies' mean size. The clean slab has no moment in rev-vdW-DF2, but r²SCAN+rVV10 has a magnetic state that is 3 meV an atom lower, which isn't used.", "method": "Plane-wave PAW DFT. rev-vdW-DF2 made the structures and vibrations, from starts that learned potentials proposed, and r²SCAN+rVV10, optB88-vdW and RPBE are single points on those structures. optB88-vdW is close kin to rev-vdW-DF2, so their agreement shows little, and RPBE has no dispersion, so it binds large fragments too weakly. A star marks what is adsorbed. Each fragment is alone in its cell on a clean face, where a film that grows is crowded and rough. Energies are electronic, with no zero-point energy unless they say so. The slab is Rh64, with its lowest 32 atoms held, in a cell of 1.01 nm² by 22.5 Å, with a dipole correction. Its k-mesh is 2×2 shifted for structures and 3×3 shifted for energies, which are extrapolated from a Gaussian smearing of 0.2 eV. Each energy had a search for lower electronic states. rev-vdW-DF2's also tested for a magnet, and the other methods have spin only where it found one. Free molecules and solids were relaxed in rev-vdW-DF2 too, in cells and meshes of their own, and each method has one cutoff for them and the slab. Atoms count as bonded within 1.22 times the sum of their covalent radii plus 0.1 Å, and hollows of different stacking aren't told apart. Wavenumbers are with the slab held still, so by the reduced mass the stretch of a bond to one of its atoms is too low, by up to about half where that atom is much the lighter.", "search": "The learned potential PET-MAD relaxed 112 starts, which were made by docking it at random sites. It then tried 96 changes to the lowest. Another learned potential relaxed 144 more starts. DFT relaxed 5 of the proposed structures.", "known_errors": ["Against 9 binding energies of H, O and small molecules on Ru, Rh and Ir, derived from measurements, the mean absolute error was 0.33 eV (29% of the mean size) in rev-vdW-DF2, 0.49 (43%) in r²SCAN+rVV10, 0.33 (29%) in optB88-vdW and 0.29 (25%) in RPBE. In rev-vdW-DF2, all of them were too strong. RPBE's error is mostly that of NH₃ and two alkanes, which it binds too weakly or not at all. In rev-vdW-DF2, 7 differences between them of over 0.2 eV (0.61 on average) were 25% off, and 100% had the right sign. So rev-vdW-DF2 missed our pass mark (0.2 eV and 25%, with differences under 50% off and 85% right in sign). Trends between faces are barely tested. No measured case had a halogen, a precursor or a large ligand, or was on Mo or a compound.", "A random 75 early fragments were searched again, about three times as hard and from another seed. In rev-vdW-DF2 that found a state over 0.1 eV lower (3% of a mean formation energy) in 6 of them, by at most 0.8 eV. The larger ones among them had had about 50 to 65 starts on PET-MAD, where later ones have 112."], "first_starts_that_became_something_else_on_PET-MAD": {"CHCCCHCO*": 2}, "formation_energy_eV": {"reaction": "5 CH4(g) + H2O(g) → CCHCCHCO* + 10 H2(g)", "rev-vdW-DF2": 5.59, "r²SCAN+rVV10": 6.08, "optB88-vdW": 5.72, "RPBE": 7.71, "range": "2.12 eV, 34% of their mean size (0.49 eV without RPBE)", "signs": "agree"}, "in_rev-vdW-DF2": {"bonded": "C to 3 Rh; C to 1 Rh (×2); C to 2 Rh (×2); O to 1 Rh", "bonds_to_the_slab_Å": {"C1–Rh(s)": [1.94, 2.0, 2.05], "C2–Rh(s)": [2.19], "C4–Rh(s)": [2.01, 2.33], "C5–Rh(s)": [2.22], "C7–Rh(s)": [2.04, 2.17], "O8–Rh(s)": [2.13]}, "own_bonds_Å": {"C1–C2": 1.44, "C2–H3": 1.1, "C2–C4": 1.45, "C4–C5": 1.44, "C5–H6": 1.1, "C5–C7": 1.45, "C7–O8": 1.29}, "bader_charge_e": -0.89, "bader_charges_e": {"C1": -0.33, "C2": -0.05, "H3": 0.07, "C4": -0.15, "C5": -0.07, "H6": 0.07, "C7": 0.57, "O8": -1.0}, "work_function_eV": {"clean": 5.43, "with_it": 5.11}, "d_band_centre_of_the_bonded_atoms_when_clean_eV": -1.77, "largest_move_of_a_slab_atom_Å": 0.17, "wavenumbers_cm-1": "176 197 251 307 315 391 431 439 466 474 502 561 643 808 837 1059 1072 1104 1143 1257 1297 1339 2993 3007", "poses_and_their_eV_above_it_on_the_structures_mesh": [["C to 3 Rh; C to 1 Rh (×2); C to 2 Rh (×2); O to 1 Rh", 0.0], ["C to 3 Rh (×3); C to 1 Rh (×2); O to 1 Rh", 0.02], ["C to 3 Rh (×2); C to 1 Rh (×3)", 0.17], ["C to 3 Rh; C to 1 Rh (×3); C to 2 Rh", 0.58]], "structure_Å": "C1 0.00 0.00 1.25; C2 1.14 -0.28 2.09; H3 1.07 -0.98 2.94; C4 2.42 0.25 1.66; C5 3.66 -0.30 2.14; H6 3.66 -1.05 2.94; C7 4.96 0.13 1.64; O8 6.06 -0.38 2.08; Rh(s) 1.31 -0.99 0.03; Rh(s) -0.11 1.52 0.04; Rh(s) -1.41 -0.90 0.16; Rh(s) 2.57 1.48 0.07; Rh(s) 3.97 -0.98 0.05; Rh(s) 5.26 1.43 0.10; Rh(s) 6.70 -0.92 0.11"}, "run_times": ["a search for a fragment's poses with the learned potential PET-MAD (72 atoms): 527 s on 16 vCPUs (AMD EPYC).", "relaxations with a learned potential, and not DFT (72 atoms): 27 s on one shared H100.", "rev-vdW-DF2 relaxation of a slab, 6 runs (64 to 72 atoms): 27 to 115 s each on 16 vCPUs (AMD EPYC, Intel Xeon).", "rev-vdW-DF2 single point on a slab, with a search for lower electronic states, 3 runs (64 to 72 atoms): 21 to 480 s each on 16 vCPUs (AMD EPYC, Intel Xeon).", "r²SCAN+rVV10 single point on a slab, with a search for lower electronic states, 2 runs (64 to 72 atoms): 103 to 148 s each on 16 vCPUs (AMD EPYC).", "optB88-vdW single point on a slab, with a search for lower electronic states, 2 runs (64 to 72 atoms): 43 to 558 s each on 16 vCPUs (AMD EPYC, Intel Xeon).", "RPBE single point on a slab, with a search for lower electronic states, 2 runs (64 to 72 atoms): 26 to 42 s each on 16 vCPUs (AMD EPYC).", "rev-vdW-DF2 force constants of an adsorbate by finite differences in the DFT code, 2 runs (72 atoms): 790 to 815 s each on 16 vCPUs (Intel Xeon)."]}